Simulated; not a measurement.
{"series": "Ions by the loss of X from Ni(allyl)X, in the gas", "what_changes": "the ligand X", "about": "These values are gathered from the members' own records, and the series may have further members that aren't given here. A pair of members is compared in the methods that have both. The methods disagree on it if two put it in opposite orders, each by more than any stated margin, and it's otherwise too close to tell if one is within that margin. Signs are counted likewise. A percentage is null where the mean size is within the margin. Agreement between methods doesn't show that they're right.", "quantities": [{"quantity": "the threshold at 0 K of dissociative attachment, with the electron on what is lost, in eV", "methods_and_checks": ["A threshold is the least energy that an electron has to bring for the parts at rest, with no barrier or resonance calculated, and a negative one means that the step gives out energy. Single points in PySCF, in a triple-zeta basis with diffuse functions (quadruple zeta for CCSD(T)), on ωB97X-D3(BJ) structures, with a shared spin–orbit shift and, unless the value is vertical, zero-point energy. A member may never have been made. Each ion has the lowest form that any start reached. Other isomers weren't searched for, and may lie lower. Thresholds of attachment aren't checked against measurements."], "members": [{"member": "e⁻ + NiCp(allyl) → Ni(allyl) + Cp⁻ (X = Cp)", "ωB97M-V": 1.96, "PBE0-D3(BJ)": 2.01, "r²SCAN-D4": 2.51, "B2GP-PLYP-D3(BJ)": 2.49}, {"member": "e⁻ + Ni(MeCp)(allyl) → Ni(allyl) + MeCp⁻ (X = MeCp, methylcyclopentadienyl)", "ωB97M-V": 2.09, "PBE0-D3(BJ)": 2.13, "r²SCAN-D4": 2.64, "B2GP-PLYP-D3(BJ)": 2.66}, {"member": "e⁻ + Ni(allyl)2 → Ni(allyl) + allyl⁻ (X = allyl, allyl)", "note": "ωB97M-V is 0.63 eV from CCSD(T) for this value, so the main value is unsure.", "ωB97M-V": 2.77, "PBE0-D3(BJ)": 2.87, "r²SCAN-D4": 3.31, "B2GP-PLYP-D3(BJ)": 3.45, "CCSD(T)": 3.4}, {"member": "e⁻ + Ni(allyl)(hfac) → Ni(allyl) + hfac⁻ (X = hfac, hexafluoroacetylacetonato)", "ωB97M-V": 0.83, "PBE0-D3(BJ)": 0.85, "r²SCAN-D4": 1.3, "B2GP-PLYP-D3(BJ)": 0.93}], "agreement": {"margin": 0.05, "all methods": {"on_each_member's_sign": {"agree": 4, "disagree": 0}, "on_each_pair's_order": {"agree": 6, "disagree": 0}}, "PBE0-D3(BJ) against ωB97M-V": {"on_each_member's_sign": {"agree": 4, "disagree": 0}, "on_each_pair's_order": {"agree": 6, "disagree": 0}, "mean_difference": 0.0525, "mean_absolute_difference_as_percent_of_the_mean_size": 2.7, "mean_absolute_difference_in_changes_between_members_as_percent_of_their_mean_size": 4.2}, "r²SCAN-D4 against ωB97M-V": {"on_each_member's_sign": {"agree": 4, "disagree": 0}, "on_each_pair's_order": {"agree": 6, "disagree": 0}, "mean_difference": 0.528, "mean_absolute_difference_as_percent_of_the_mean_size": 27.6, "mean_absolute_difference_in_changes_between_members_as_percent_of_their_mean_size": 4.2}, "B2GP-PLYP-D3(BJ) against ωB97M-V": {"on_each_member's_sign": {"agree": 4, "disagree": 0}, "on_each_pair's_order": {"agree": 6, "disagree": 0}, "mean_difference": 0.47, "mean_absolute_difference_as_percent_of_the_mean_size": 24.6, "mean_absolute_difference_in_changes_between_members_as_percent_of_their_mean_size": 29.9}}}, {"quantity": "the threshold at 0 K of dissociative ionisation, in eV", "methods_and_checks": ["A threshold is the least energy that an electron has to bring for the parts at rest, with no barrier or resonance calculated, and a negative one means that the step gives out energy. Single points in PySCF, in a triple-zeta basis with diffuse functions (quadruple zeta for CCSD(T)), on ωB97X-D3(BJ) structures, with a shared spin–orbit shift and, unless the value is vertical, zero-point energy. A member may never have been made. Each ion has the lowest form that any start reached. Other isomers weren't searched for, and may lie lower. The check that follows covers only the members that are marked as within it. On 16 measured thresholds of dissociative ionisation (of halomethanes, three hydrides and three carbonyls), ωB97M-V is off by a mean of 0.25 eV (2.1%), which passes the limit of 3% that was set beforehand, as do its trends."], "members": [{"member": "e⁻ + NiCp(allyl) → Ni(allyl)⁺ + Cp + 2 e⁻ (X = Cp)", "ωB97M-V": 10.47, "PBE0-D3(BJ)": 10.5, "r²SCAN-D4": 10.82, "B2GP-PLYP-D3(BJ)": 10.62}, {"member": "e⁻ + Ni(MeCp)(allyl) → Ni(allyl)⁺ + MeCp + 2 e⁻ (X = MeCp, methylcyclopentadienyl)", "ωB97M-V": 10.42, "PBE0-D3(BJ)": 10.44, "r²SCAN-D4": 10.76, "B2GP-PLYP-D3(BJ)": 10.59}, {"member": "e⁻ + Ni(allyl)2 → Ni(allyl)⁺ + allyl + 2 e⁻ (X = allyl, allyl)", "ωB97M-V": 9.99, "PBE0-D3(BJ)": 10.03, "r²SCAN-D4": 10.27, "B2GP-PLYP-D3(BJ)": 10.21, "CCSD(T)": 10.26}, {"member": "e⁻ + Ni(allyl)(hfac) → Ni(allyl)⁺ + hfac + 2 e⁻ (X = hfac, hexafluoroacetylacetonato)", "ωB97M-V": 11.56, "PBE0-D3(BJ)": 11.59, "r²SCAN-D4": 11.94, "B2GP-PLYP-D3(BJ)": 11.39}], "agreement": {"margin": 0.05, "all methods": {"on_each_member's_sign": {"agree": 4, "disagree": 0}, "on_each_pair's_order": {"agree": 5, "disagree": 0, "too_close_to_tell": 1}}, "PBE0-D3(BJ) against ωB97M-V": {"on_each_member's_sign": {"agree": 4, "disagree": 0}, "on_each_pair's_order": {"agree": 5, "disagree": 0, "too_close_to_tell": 1}, "mean_difference": 0.03, "mean_absolute_difference_as_percent_of_the_mean_size": 0.3, "mean_absolute_difference_in_changes_between_members_as_percent_of_their_mean_size": 1.3}, "r²SCAN-D4 against ωB97M-V": {"on_each_member's_sign": {"agree": 4, "disagree": 0}, "on_each_pair's_order": {"agree": 5, "disagree": 0, "too_close_to_tell": 1}, "mean_difference": 0.337, "mean_absolute_difference_as_percent_of_the_mean_size": 3.2, "mean_absolute_difference_in_changes_between_members_as_percent_of_their_mean_size": 6.5}, "B2GP-PLYP-D3(BJ) against ωB97M-V": {"on_each_member's_sign": {"agree": 4, "disagree": 0}, "on_each_pair's_order": {"agree": 5, "disagree": 0, "too_close_to_tell": 1}, "mean_difference": 0.0925, "mean_absolute_difference_as_percent_of_the_mean_size": 1.7, "mean_absolute_difference_in_changes_between_members_as_percent_of_their_mean_size": 25.0}}}, {"quantity": "the threshold at 0 K of dissociative attachment, with the electron on what remains, in eV", "methods_and_checks": ["A threshold is the least energy that an electron has to bring for the parts at rest, with no barrier or resonance calculated, and a negative one means that the step gives out energy. Single points in PySCF, in a triple-zeta basis with diffuse functions (quadruple zeta for CCSD(T)), on ωB97X-D3(BJ) structures, with a shared spin–orbit shift and, unless the value is vertical, zero-point energy. A member may never have been made. Each ion has the lowest form that any start reached. Other isomers weren't searched for, and may lie lower. Thresholds of attachment aren't checked against measurements."], "members": [{"member": "e⁻ + NiCp(allyl) → Ni(allyl)⁻ + Cp (X = Cp)", "ωB97M-V": 3.18, "PBE0-D3(BJ)": 3.04, "r²SCAN-D4": 3.4, "B2GP-PLYP-D3(BJ)": 3.64}, {"member": "e⁻ + Ni(MeCp)(allyl) → Ni(allyl)⁻ + MeCp (X = MeCp, methylcyclopentadienyl)", "ωB97M-V": 3.13, "PBE0-D3(BJ)": 2.98, "r²SCAN-D4": 3.35, "B2GP-PLYP-D3(BJ)": 3.62}, {"member": "e⁻ + Ni(allyl)2 → Ni(allyl)⁻ + allyl (X = allyl, allyl)", "note": "ωB97M-V is 0.48 eV from CCSD(T) for this value, so the main value is unsure.", "ωB97M-V": 2.7, "PBE0-D3(BJ)": 2.57, "r²SCAN-D4": 2.85, "B2GP-PLYP-D3(BJ)": 3.23, "CCSD(T)": 3.18}, {"member": "e⁻ + Ni(allyl)(hfac) → Ni(allyl)⁻ + hfac (X = hfac, hexafluoroacetylacetonato)", "ωB97M-V": 4.27, "PBE0-D3(BJ)": 4.13, "r²SCAN-D4": 4.52, "B2GP-PLYP-D3(BJ)": 4.41}], "agreement": {"margin": 0.05, "all methods": {"on_each_member's_sign": {"agree": 4, "disagree": 0}, "on_each_pair's_order": {"agree": 5, "disagree": 0, "too_close_to_tell": 1}}, "PBE0-D3(BJ) against ωB97M-V": {"on_each_member's_sign": {"agree": 4, "disagree": 0}, "on_each_pair's_order": {"agree": 5, "disagree": 0, "too_close_to_tell": 1}, "mean_difference": -0.14, "mean_absolute_difference_as_percent_of_the_mean_size": 4.2, "mean_absolute_difference_in_changes_between_members_as_percent_of_their_mean_size": 1.3}, "r²SCAN-D4 against ωB97M-V": {"on_each_member's_sign": {"agree": 4, "disagree": 0}, "on_each_pair's_order": {"agree": 5, "disagree": 0, "too_close_to_tell": 1}, "mean_difference": 0.21, "mean_absolute_difference_as_percent_of_the_mean_size": 6.3, "mean_absolute_difference_in_changes_between_members_as_percent_of_their_mean_size": 6.3}, "B2GP-PLYP-D3(BJ) against ωB97M-V": {"on_each_member's_sign": {"agree": 4, "disagree": 0}, "on_each_pair's_order": {"agree": 5, "disagree": 0, "too_close_to_tell": 1}, "mean_difference": 0.405, "mean_absolute_difference_as_percent_of_the_mean_size": 12.2, "mean_absolute_difference_in_changes_between_members_as_percent_of_their_mean_size": 25.2}}}]}